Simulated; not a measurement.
{"formula": "Cd2ZnSe3", "space_group": "Imm2", "property": "point defect", "of": {"defect": "Zn vacancy"}, "method": {"name": "r²SCAN+rVV10 supercell at one k-point, searched from several starting structures in PBEsol, corrected for its size, and set against HSE06's band edges", "program": "VASP 6.6.1, with our DFT code for the band edges and the permittivity, and pydefect 0.10.1 for the correction", "known_error": "This sort of defect wasn't checked systematically, but donors' levels deeper than 0.1 eV were 0.4 eV from measured ones on average, and anion vacancies' 0.6 eV, and localised holes were up to 0.8 eV too deep; formation energies were 0.5 eV off for Schottky and Frenkel pairs, nearly all in halides, and a like calculation of neutral oxygen vacancies was 0.8 eV off."}, "notes": ["Charges from +4 to −2 were calculated, in a supercell of 48 atoms whose images lie 10.3 Å apart. There, at one mean-value k-point, away from Γ, VASP relaxed 41 defect structures with PBEsol, and then, with r²SCAN+rVV10, the best at each charge that the defect held. A relaxation stops, often at its first step in the second functional, once it is predicted to gain under 4 meV more in the first or 8 meV in the second, and that gain is counted. One that runs out of steps may have up to 50 meV left. The size correction (after Kumagai and Oba) uses a static permittivity of 9.7 to 9.9 by axis.", "At a charge of 0 or above, the vacancy's holes can bond the anions around it in many ways. So further starting structures brought those anions together, or moved one towards the empty site. The most promising new structures, if any, were also relaxed in r²SCAN+rVV10, and count where it finds them clearly lower. A still lower one isn't ruled out.", "The remaining notes are on the crystal's structure and ground state.", "The gap in r²SCAN+rVV10 is typically 20 to 30% too narrow, by our tests."], "caution": "Some of these results are doubtful; see the notes after them.", "structure": {"cell": {"a": 4.179, "b": 12.61, "c": 5.976}, "sites": [["Cd", "4d", 0, 0.3367, 0], ["Zn", "2a", 0, 0, 0.0014], ["Se", "2b", 0, 0.5, 0.7237], ["Se", "4d", 0, 0.1586, 0.7676]], "relaxed_in": "r²SCAN+rVV10", "starting_structure": "a calculated one from the Alexandria database"}, "values": {"host_band_gap_eV": 1.71, "stable_charges": [2, -1, -2], "transition_levels": [{"charges": "+2/-1", "above_valence_band_eV": null, "below_conduction_band_eV": null}, {"charges": "-1/-2", "above_valence_band_eV": 0.87, "below_conduction_band_eV": 0.84, "kind": "hole localised at the defect"}], "formation_energy_with_fermi_level_at_valence_band_top_eV": {"+4": 2.69, "+2": 1.8, "0": 2.35, "-1": 2.38, "-2": 3.25}, "formation_energy_with_fermi_level_in_mid_gap_eV": 1.53, "growth_for_these_energies": {"favours_the_defect": "most", "chemical_potentials_from_elements_at_0_K_eV": {"Zn": -1.66}, "in_equilibrium_with": ["the phases into which the crystal would decompose, in its place", "elemental Se", "solid ZnSe from the Materials Project"]}, "opposite_growth": {"chemical_potentials_from_elements_at_0_K_eV": {"Zn": -0.2}, "in_equilibrium_with": ["the phases into which the crystal would decompose, in its place", "elemental Cd", "solid CdSe from the Materials Project", "solid ZnSe from the Materials Project"], "adds_to_formation_energy_eV": 1.45}, "unpaired_electrons": {"+2": 0, "-1": 1, "-2": 0}, "capture_of_a_carrier": {"charge_before": -1, "captures": "electron", "zero_phonon_line_eV": 0.84, "relaxation_energy_eV": 0.46, "mean_phonon_energy_meV": 14, "huang_rhys_factor": 33.3, "classical_barrier_to_nonradiative_capture_eV": 0.08, "emission_peak_if_radiative_eV": 0.37, "emission_width_at_300_K_eV": 0.37}}, "ground_state": {"method": "r²SCAN+rVV10", "program": "our DFT code", "energy_above_hull_meV_per_atom": 8, "magnetic_order": "none"}, "notes_on_the_results": {"notes": ["Aligned by the mean electrostatic potential, HSE06's valence-band top lies 0.29 eV below r²SCAN+rVV10's, and its conduction-band bottom 0.25 eV above r²SCAN+rVV10's, whose gap is 1.17 eV with the supercell's settings. Unless it is said below, a deep level stays put while those edges move, so its depth changes by that edge's shift.", "The level (+2/−1) isn't settled, since if the localised hole comes out too deep, it comes out too near the valence band. The crossing (+2/−2) doesn't depend on that, and lies 0.36 eV above the valence-band top. At the level (−1/−2) the hole is localised on a single Se (one with 2 Cd and 1 Zn neighbours). Its energy is taken from the orbital that it empties, in the distorted cell with that orbital filled, since r²SCAN would spread it out, and moves with the valence-band top from r²SCAN to HSE06.", "At a charge of −2, its 4 nearest Se (at first 2.44 to 2.48 Å away) move about 0.15 Å inwards. At a charge of +2, one Se atom nearby moves 2.1 Å, into the empty site, and then has 2 Se at 2.39 Å. At a charge of −1 the defect has the localised hole. 63% of its orbital is on one Se. The Se's bond to Zn, of 2.40 Å, lengthens by 0.07 Å, and its 2 bonds to Cd, of 2.58 Å, lengthen by 0.08 Å. The Se moves 0.41 Å relative to those neighbours.", "At a charge of 0 it or the atoms near it can rearrange, but the best such structure that was found misses being stable by 0.17 eV where it comes nearest: one Se atom nearby moves 1.0 Å towards the site, and then has 1 Se at 2.43 Å and 2 Cd at 2.71 Å, while one other Se atom moves 0.6 Å.", "These energies put the crystal 8 meV per atom above its competing phases of other formulas, which is within the functional's error, so it is taken as level with them, which narrows the chemical potentials' range or fixes them.", "At a charge of −1 the defect can capture an electron from the conduction-band bottom, which frees 0.84 eV. The atoms then move, by 6.0 amu^½ Å in mass-weighted distance, and give 0.46 eV to phonons, so the emission peaks at 0.37 eV. Of that relaxation, 0.12 eV is the correction for the cell's size, mostly for the ions' polarisation beyond it. The motion and its forces are only those within the cell. By the forces that set off that motion, the phonons' mean energy is 14 meV, and so the Huang–Rhys factor is 33. That makes the band 0.19 eV wide at half its height in the cold, and 0.37 eV at 300 K. The two states' parabolas cross 0.08 eV up, which is the classical barrier to capture without light. Any error in HSE06's gap passes into these energies. Stiff modes rule the phonons' mean energy, so the Huang–Rhys factor is a lower bound. In our tests in GaN, this method's emission peaks were 0.15 to 0.9 eV too low.", "These numbers aren't settled, and are only for information. Counted from the valence-band top, the runs put the level (+2/−1) at 0.19 eV.", "With the Fermi level less than 0.08 eV below the conduction-band bottom its energy is below zero, so it would form until it had pushed the Fermi level back.", "The size correction reaches 1.9 eV, so the energy at a charge of +4 is less sure. Only the nearest neighbours are listed, so longer bonds may be left out."]}, "run_times": {"this_property": ["Our DFT code, r²SCAN single point, 2 runs (6 atoms): 7 s (64 k-points) and 7 s (243 k-points) on 4 vCPUs.", "Our DFT code, r²SCAN single point with band energies (6 atoms, 64 k-points, bands at 78 k-points): 6 s on 16 vCPUs (AMD EPYC).", "Our DFT code, r²SCAN single point with band energies, 2 runs (6 atoms, bands at 4 k-points): 8 s (64 k-points) and 11 s (135 k-points) on 4 vCPUs.", "Our DFT code, HSE06 single point (6 atoms, 135 k-points): 52 s on 16 vCPUs (AMD EPYC).", "Our DFT code, r²SCAN DFPT Γ-point phonons, permittivity and Born charges with their ground state (6 atoms, 144 k-points, 576-point k-mesh for the density and further k-points of its own for the field's response): 87 s on 16 vCPUs (AMD EPYC).", "pydefect, finite-size charge corrections, 48 runs: 2 to 4 s each on 4 vCPUs, summing to 1.8 min.", "Its runs, timed or not, include those on the perfect crystal, and any on an element, but not those behind its hull of competing phases."]}}